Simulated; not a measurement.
{"formula": "Sc4O5", "space_group": "I4/m", "property": "electric field gradients and quadrupole couplings", "method": {"name": "r²SCAN", "program": "dft", "known_error": "In our tests on 74 crystals, 83 quadrupole couplings of various elements lay typically 10% from the measured ones, and within 25% four times in five, though small ones can be far off."}, "notes": ["The gradients are for atoms at rest. Vzz is the tensor's principal value of largest size. A coupling is the size of eQVzz/h, for the isotope's tabulated quadrupole moment Q (Stone, IAEA, INDC(NDS)-0833, 2021). A site's number counts its element's sites in the structure's order."], "caution": "Some of these results are doubtful; see the notes after them.", "values": {"sites": {"Sc": {"Vzz_1e21_V_per_m2": -1.2, "asymmetry": 0.82, "Vzz_axis": "at right angles to c (towards a neighbouring O)", "isotope": "45Sc", "quadrupole_coupling_size_MHz": 6.4, "highest_NQR_line_MHz": 1.27}, "O1": {"Vzz_1e21_V_per_m2": -2.61, "asymmetry": 0.0, "isotope": "17O", "quadrupole_coupling_size_MHz": 1.61, "highest_NQR_line_MHz": 0.484}, "O2": {"Vzz_1e21_V_per_m2": -1.4, "asymmetry": 0.37, "isotope": "17O", "quadrupole_coupling_size_MHz": 0.866, "highest_NQR_line_MHz": 0.253}}}, "structure": {"cell": {"a": 6.948, "c": 4.333}, "sites": [["Sc", "8h", 0.1057, 0.2914, 0], ["O", "2a", 0, 0, 0], ["O", "8h", 0.1848, 0.6022, 0]], "relaxed_in": "r²SCAN", "starting_structure": "a calculated one from the Alexandria database"}, "ground_state": {"method": "r²SCAN", "program": "dft", "energy_above_hull_meV_per_atom": 89, "magnetic_order": "none"}, "notes_on_the_results": {"notes": ["At O1 and O2, a coarser mesh of k-points may change the gradient by up to a quarter, or by 0.04 × 10²¹ V/m² where it is small.", "Where the asymmetry is near 1, Vzz's sign and axis say little."]}, "run_times": {"this_property": ["r²SCAN single point with electric field gradients, 2 runs (9 atoms): 9 s (2,048 k-points) and 14 s (4,000 k-points) on 16 vCPUs (AMD EPYC)."]}}